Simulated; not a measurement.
{"formula": "Y2AuZn", "space_group": "P4/mmm", "property": "plasma frequency and Fermi velocity", "method": {"name": "r²SCAN", "program": "The DFT code and BoltzTraP2 26.3.1", "known_error": "In our tests on 28 metals, its plasma frequencies missed the measured ones by 13% in the median and were mostly too high, most of all in the magnets Fe and FeSn, at 1.7 and 2.6 times the measured."}, "notes": ["BoltzTraP2 interpolated the bands from 1355 irreducible k-points. The sums over the Fermi surface are at 300 K, without spin–orbit coupling. The plasma frequency is Drude's, unscreened. All electrons are taken to have one mean free path λ, which isn't calculated. Correlations that make electrons heavier are left out."], "values": {"plasma_frequency_eV": 3.97, "rms_fermi_velocity_1e5_m_per_s": 5.06, "resistivity_times_mean_free_path_1e-16_ohm_m2": 17.0, "lowest_plasma_frequency_eV": 3.64, "highest_plasma_frequency_eV": 4.57, "resistivity_times_mean_free_path_along_best_axis_1e-16_ohm_m2": 14.0, "resistivity_times_mean_free_path_along_worst_axis_1e-16_ohm_m2": 19.1}, "structure": {"cell": {"a": 5.038, "c": 3.594}, "sites": [["Y", "2e", 0, 0.5, 0.5], ["Au", "1a", 0, 0, 0], ["Zn", "1c", 0.5, 0.5, 0]], "relaxed_in": "r²SCAN", "starting_structure": "a calculated one from the Alexandria database"}, "ground_state": {"method": "r²SCAN", "program": "dft", "energy_above_hull_meV_per_atom": 17, "magnetic_order": "none"}, "notes_on_the_results": {"notes": ["The plasma frequency is 3.64 eV in the ab plane and 4.57 along c, with a root mean square of 3.97. On their own k-mesh, these sums have 0.54 states per eV and atom at the Fermi level.", "The resistivity times λ is 19.1 × 10⁻¹⁶ Ω m² in the ab plane and 14.0 along c, with a harmonic mean of 17.0."]}, "run_times": {"this_property": ["r²SCAN single point with band energies, 6 runs (4 atoms, 448 k-points): from 8 s (bands at 90 k-points) to 15 s (bands at 320 k-points) on 4 vCPUs (AMD EPYC), summing to 66 s.", "r²SCAN single point with band energies (4 atoms, 448 k-points, bands at 1,355 k-points): 10 s on 16 vCPUs (AMD EPYC).", "BoltzTraP2, band interpolation and Boltzmann transport, 4 runs (4 atoms, 5 bands): from 7 s (90 irreducible k-points) to 16 s (1,355 irreducible k-points) on 4 vCPUs (Intel Xeon), summing to 39 s.", "Together these used 9.7 vCPU-minutes."]}}